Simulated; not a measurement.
{"formula": "Ba2LaCu2TaO8", "space_group": "P4/mmm", "property": "electric field gradients and quadrupole couplings", "method": {"name": "r²SCAN", "program": "dft", "known_error": "In our tests on 74 crystals, none a known magnet or with a U, 83 quadrupole couplings lay typically 10% from the measured ones, but small ones can be far off, and in four salts with nearly degenerate d orbitals Fe's Mössbauer splittings were mostly 1.6 to 3 times too large."}, "notes": ["The gradients are for atoms at rest. Vzz is the tensor's principal value of largest size. A coupling is the size of eQVzz/h, for the isotope's tabulated quadrupole moment Q (Stone, IAEA, INDC(NDS)-0833, 2021). A site's number counts its element's sites in the structure's order.", "Spin–orbit coupling is left out, which can move the gradients at and beside Ta. In our tests it moved some heavy elements' by next to nothing, and Bi's in Bi₂Se₃ by over half.", "The gradients are those of the magnetic state, whose order, uneven filling of the orbitals or slight distortion can give a site a gradient or an asymmetry that the structure's symmetry forbids. Where it makes a site's atoms differ, the largest is given. An NQR line leaves out the hyperfine field of that order, which would split it.", "The remaining notes are on the crystal's structure and ground state.", "r²SCAN can choose the wrong magnetic order, or give one to a crystal that really has none."], "caution": "Some of these results are doubtful; see the notes after them.", "structure": {"cell": {"a": 3.967, "c": 12.09}, "sites": [["Ba", "2g", 0, 0, 0.3055], ["La", "1a", 0, 0, 0], ["Cu", "2h", 0.5, 0.5, 0.1445], ["Ta", "1d", 0.5, 0.5, 0.5], ["O", "2e", 0, 0.5, 0.5], ["O", "2h", 0.5, 0.5, 0.3376], ["O", "4i", 0, 0.5, 0.1302]], "relaxed_in": "r²SCAN", "starting_structure": "a calculated one from the Materials Project"}, "values": {"sites": {"Ba": {"Vzz_1e21_V_per_m2": 3.66, "asymmetry": 0.0, "isotope": "137Ba", "quadrupole_coupling_size_MHz": 20.9, "highest_NQR_line_MHz": 10.4}, "La": {"Vzz_1e21_V_per_m2": -8.48, "asymmetry": 0.0, "isotope": "139La", "quadrupole_coupling_size_MHz": 42.2, "highest_NQR_line_MHz": 9.05}, "Cu": {"Vzz_1e21_V_per_m2": -9.75, "asymmetry": 0.0, "Vzz_axis": "along c", "isotope": "63Cu", "quadrupole_coupling_size_MHz": 51.9, "highest_NQR_line_MHz": 25.9}, "Ta": {"Vzz_1e21_V_per_m2": -17.7, "asymmetry": 0.0, "isotope": "181Ta", "quadrupole_coupling_size_MHz": 1357, "highest_NQR_line_MHz": 291}, "O1": {"Vzz_1e21_V_per_m2": -1.51, "asymmetry": 0.94, "isotope": "17O", "quadrupole_coupling_size_MHz": 0.932, "highest_NQR_line_MHz": 0.249}, "O2": {"Vzz_1e21_V_per_m2": 0.42, "asymmetry": 0.0, "isotope": "17O", "quadrupole_coupling_size_MHz": 0.262, "highest_NQR_line_MHz": 0.079}, "O3": {"Vzz_1e21_V_per_m2": 11.4, "asymmetry": 0.24, "isotope": "17O", "quadrupole_coupling_size_MHz": 7.08, "highest_NQR_line_MHz": 2.1}}}, "ground_state": {"method": "r²SCAN", "program": "dft", "energy_above_hull_meV_per_atom": 0, "magnetic_order": "antiferromagnetic"}, "notes_on_the_results": {"notes": ["By Löwdin's projections, Cu's d orbitals hold 9.34 electrons, and dxy + dx²−y² − (dxz + dyz)/2 − dz² is −0.49, with z along the axis of Vzz. These counts move charge from anions to cations, so they compare only between sites with like neighbours, and to about 0.03 electron. A positive imbalance makes Vzz more positive, but uneven p orbitals, which aren't counted, often outweigh it.", "Where the asymmetry is near 1, Vzz's sign and axis say little.", "The remaining notes are on the crystal's structure and ground state.", "Without a U, the gap in r²SCAN of a compound with moments on an open d shell can be several times too narrow."]}, "run_times": {"this_property": ["r²SCAN single point with electric field gradients (28 atoms, 100 k-points, spin-polarised): 42 s on 16 vCPUs (AMD EPYC).", "r²SCAN single point (28 atoms, 100 k-points, spin-polarised): 20 s on 16 vCPUs (AMD EPYC).", "Together these used 17 vCPU-minutes."]}}